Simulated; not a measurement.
{"series": "Conductors on both sides of about 3 B atoms per nm²", "what_changes": "the conductor", "about": "These values are gathered from the members' own records, and the series may have further members that aren't given here. A pair of members is compared in the methods that have both. The methods disagree on it if two put it in opposite orders, each by more than any stated margin, and it's otherwise too close to tell if one is within that margin. Signs are counted likewise. A percentage is null where the mean size is within the margin. Agreement between methods doesn't show that they're right.", "quantities": [{"quantity": "the specific resistance at 300 K, in fΩ m²", "methods_and_checks": ["Landauer transmission at zero bias between perfect leads, by plane-wave DFT, with every method on one structure. The value is 1/G − (1/G₁ + 1/G₂)/2, where G₁ and G₂ are the ballistic conductances of the two leads alone. A join with foreign atoms is in the lowest form that was found with the conductors' faces free to rearrange, and not as a process would leave it. Leads of one conductor are aligned or twinned, so their clean join has no ordinary grain boundary and little or no resistance, whereas two conductors' has its own. Its values can differ twofold between nearly tied forms, or between repeats. This method missed its lab check. On sharp joins of 27 pairs of elemental metals, the main method differed from the resistances measured in cold, mostly sputtered multilayers by a factor of 1.8 on average, with 16 too high, and several off by over threefold. A magnet counted by a quarter of the sum of its two spins' resistances. Without the 4 pairs that mix most in those samples the mean factor was 1.6. Where two pairs' measurements differ by over 75%, it ordered them rightly 83% of the time. Through a layer of h-BN it was many orders of magnitude under the one measurement, whose transferred sheet may not have been in clean contact. We found no usable measurement for a conducting liner, a residue or a compound's join."], "members": [{"member": "Cu(111)", "note": "It has 3.0 per nm². From the bottom up, the repeat's layers of atoms around the B are 12 Cu / 12 Cu / 11 Cu + 2 B (over 1.0 Å) / 12 Cu / 12 Cu, with 2.1, 2.1, 2.1 and 2.1 Å between their mean heights. Those foreign atoms have 1 bond to each other. The plane there that the fewest bonds between the leads' atoms cross has 91% as many as in the lower crystal, counting a bond as fading from 2.6 to 2.91 Å. Other forms, in r²SCAN: 0.218 (0.01 J/m² higher) and 0.229 (0.02 J/m² higher).", "r²SCAN": 0.198, "PBEsol": 0.195, "LAK": 0.207}, {"member": "Ir(111)", "note": "It has 3.5 per nm². From the bottom up, the repeat's layers of atoms around the B are 9 Ir / 9 Ir / 8 Ir + 2 B (over 0.9 Å) / 9 Ir / 9 Ir, with 2.2, 2.2, 2.2 and 2.2 Å between their mean heights. Those foreign atoms have 1 bond to each other. The plane there that the fewest bonds between the leads' atoms cross has 89% as many as in the lower crystal, counting a bond as fading from 2.8 to 3.13 Å. Other forms, in r²SCAN: 0.162 (0.14 J/m² higher) and 0.151 (0.15 J/m² higher).", "r²SCAN": 0.144, "PBEsol": 0.14, "LAK": 0.148, "PBEsol+SOC": 0.161}, {"member": "Mo(110)", "note": "It has 3.6 per nm². From the bottom up, the repeat's layers of atoms around the B are 8 Mo / 8 Mo / 7 Mo + 2 B (over 0.8 Å) / 8 Mo / 8 Mo, with 2.2, 2.2, 2.2 and 2.2 Å between their mean heights. Those foreign atoms have 1 bond to each other. The plane there that the fewest bonds between the leads' atoms cross has 91% as many as in the lower crystal, counting a bond as fading from 2.81 to 3.14 Å. Other forms, in r²SCAN: 0.248 (0.04 J/m² higher) and 0.29 (0.05 J/m² higher).", "r²SCAN": 0.28, "PBEsol": 0.269, "LAK": 0.294}, {"member": "Rh(111)", "note": "It has 3.6 per nm². From the bottom up, the repeat's layers of atoms around the B are 9 Rh / 9 Rh / 2 B / 9 Rh / 9 Rh, with 2.2, 1.2, 1.2 and 2.2 Å between their mean heights. The plane there that the fewest bonds between the leads' atoms cross has 76% as many as in the lower crystal, counting a bond as fading from 2.77 to 3.09 Å. Other forms, in r²SCAN: 0.124 (0.04 J/m² higher) and 0.16 (0.13 J/m² higher).", "r²SCAN": 0.129, "PBEsol": 0.127, "LAK": 0.132}, {"member": "Ru(0001)", "note": "It has 3.5 per nm². From the bottom up, the repeat's layers of atoms around the B are 9 Ru / 9 Ru / 2 B / 9 Ru / 9 Ru, with 2.1, 1.2, 1.2 and 2.1 Å between their mean heights. The plane there that the fewest bonds between the leads' atoms cross has 68% as many as in the lower crystal, counting a bond as fading from 2.72 to 3.04 Å. Other forms, in r²SCAN: 0.178 (0.01 J/m² higher) and 0.179 (0.01 J/m² higher).", "r²SCAN": 0.395, "PBEsol": 0.394, "LAK": 0.403}, {"member": "W(110)", "note": "It has 3.5 per nm². From the bottom up, the repeat's layers of atoms around the B are 8 W / 8 W / 1 B / 7 W + 1 B / 8 W, with 2.2, 1.6, 0.7 and 2.2 Å between their mean heights. Those foreign atoms have 1 bond to each other. The plane there that the fewest bonds between the leads' atoms cross has 89% as many as in the lower crystal, counting a bond as fading from 2.83 to 3.16 Å. Other forms, in r²SCAN: 0.431 (0.02 J/m² higher).", "r²SCAN": 0.476, "PBEsol": 0.417, "LAK": 0.548, "PBEsol+SOC": 0.534}], "agreement": {"margin": 0.02, "all methods": {"on_each_member's_sign": {"agree": 6, "disagree": 0}, "on_each_pair's_order": {"agree": 14, "disagree": 0, "too_close_to_tell": 1}}, "PBEsol against r²SCAN": {"on_each_member's_sign": {"agree": 6, "disagree": 0}, "on_each_pair's_order": {"agree": 14, "disagree": 0, "too_close_to_tell": 1}, "mean_difference": -0.0133, "mean_absolute_difference_as_percent_of_the_mean_size": 4.9, "mean_absolute_difference_in_changes_between_members_as_percent_of_their_mean_size": 12.4}, "LAK against r²SCAN": {"on_each_member's_sign": {"agree": 6, "disagree": 0}, "on_each_pair's_order": {"agree": 14, "disagree": 0, "too_close_to_tell": 1}, "mean_difference": 0.0183, "mean_absolute_difference_as_percent_of_the_mean_size": 6.8, "mean_absolute_difference_in_changes_between_members_as_percent_of_their_mean_size": 14.6}, "PBEsol+SOC against r²SCAN": {"on_each_member's_sign": {"agree": 2, "disagree": 0}, "on_each_pair's_order": {"agree": 1, "disagree": 0}, "mean_difference": 0.0375, "mean_absolute_difference_as_percent_of_the_mean_size": 12.1, "mean_absolute_difference_in_changes_between_members_as_percent_of_their_mean_size": 12.3}}}, {"quantity": "the least work of separation that was found, with the foreign atoms free to take either face, in J/m²", "methods_and_checks": ["Plane-wave DFT, at 0 K, with the other methods as single points. A join with foreign atoms is in the lowest form that was found with the conductors' faces free to rearrange, and not as a process would leave it. Leads of one conductor are aligned or twinned, so their clean join has no ordinary grain boundary and little or no resistance, whereas two conductors' has its own. Its values can differ twofold between nearly tied forms, or between repeats. The work of separation is the least that was found for a cut at the join, with the foreign atoms free to take any place on either face, so a fast crack may need more. The leads' atoms only relax after each such move, though that can rebuild a face. None comes from or goes to the bulk on parting, so the faces keep any vacancies of the join. Works of adhesion missed our lab check, on 12 similar pairs, nearly all with Cu. Clean cells at 0 K differed from the measurements, most of which were made hot, by 99% of their size on average (10 too high)."], "members": [{"member": "Cu(111)", "note": "It has 3.0 per nm². From the bottom up, the repeat's layers of atoms around the B are 12 Cu / 12 Cu / 11 Cu + 2 B (over 1.0 Å) / 12 Cu / 12 Cu, with 2.1, 2.1, 2.1 and 2.1 Å between their mean heights. Those foreign atoms have 1 bond to each other. The plane there that the fewest bonds between the leads' atoms cross has 91% as many as in the lower crystal, counting a bond as fading from 2.6 to 2.91 Å.", "r²SCAN": 3.02, "PBEsol": 3.2, "RPBE": 2.17}, {"member": "Ir(111)", "note": "It has 3.5 per nm². From the bottom up, the repeat's layers of atoms around the B are 9 Ir / 9 Ir / 8 Ir + 2 B (over 0.9 Å) / 9 Ir / 9 Ir, with 2.2, 2.2, 2.2 and 2.2 Å between their mean heights. Those foreign atoms have 1 bond to each other. The plane there that the fewest bonds between the leads' atoms cross has 89% as many as in the lower crystal, counting a bond as fading from 2.8 to 3.13 Å.", "r²SCAN": 4.76, "PBEsol": 5.12, "RPBE": 3.94}, {"member": "Mo(110)", "note": "It has 3.6 per nm². From the bottom up, the repeat's layers of atoms around the B are 8 Mo / 8 Mo / 7 Mo + 2 B (over 0.8 Å) / 8 Mo / 8 Mo, with 2.2, 2.2, 2.2 and 2.2 Å between their mean heights. Those foreign atoms have 1 bond to each other. The plane there that the fewest bonds between the leads' atoms cross has 91% as many as in the lower crystal, counting a bond as fading from 2.81 to 3.14 Å.", "r²SCAN": 5.56, "PBEsol": 5.79, "RPBE": 4.83}, {"member": "Rh(111)", "note": "It has 3.6 per nm². From the bottom up, the repeat's layers of atoms around the B are 9 Rh / 9 Rh / 2 B / 9 Rh / 9 Rh, with 2.2, 1.2, 1.2 and 2.2 Å between their mean heights. The plane there that the fewest bonds between the leads' atoms cross has 76% as many as in the lower crystal, counting a bond as fading from 2.77 to 3.09 Å.", "r²SCAN": 4.34, "PBEsol": 4.74, "RPBE": 3.52}, {"member": "Ru(0001)", "note": "It has 3.5 per nm². From the bottom up, the repeat's layers of atoms around the B are 9 Ru / 9 Ru / 2 B / 9 Ru / 9 Ru, with 2.1, 1.2, 1.2 and 2.1 Å between their mean heights. The plane there that the fewest bonds between the leads' atoms cross has 68% as many as in the lower crystal, counting a bond as fading from 2.72 to 3.04 Å.", "r²SCAN": 5.25, "PBEsol": 5.67, "RPBE": 4.49}, {"member": "W(110)", "note": "It has 3.5 per nm². From the bottom up, the repeat's layers of atoms around the B are 8 W / 8 W / 1 B / 7 W + 1 B / 8 W, with 2.2, 1.6, 0.7 and 2.2 Å between their mean heights. Those foreign atoms have 1 bond to each other. The plane there that the fewest bonds between the leads' atoms cross has 89% as many as in the lower crystal, counting a bond as fading from 2.83 to 3.16 Å.", "r²SCAN": 6.37, "PBEsol": 6.52, "RPBE": 5.59}], "agreement": {"margin": 0.05, "all methods": {"on_each_member's_sign": {"agree": 6, "disagree": 0}, "on_each_pair's_order": {"agree": 15, "disagree": 0}}, "PBEsol against r²SCAN": {"on_each_member's_sign": {"agree": 6, "disagree": 0}, "on_each_pair's_order": {"agree": 15, "disagree": 0}, "mean_difference": 0.29, "mean_absolute_difference_as_percent_of_the_mean_size": 5.9, "mean_absolute_difference_in_changes_between_members_as_percent_of_their_mean_size": 10.2}, "RPBE against r²SCAN": {"on_each_member's_sign": {"agree": 6, "disagree": 0}, "on_each_pair's_order": {"agree": 15, "disagree": 0}, "mean_difference": -0.793, "mean_absolute_difference_as_percent_of_the_mean_size": 16.2, "mean_absolute_difference_in_changes_between_members_as_percent_of_their_mean_size": 3.9}}}]}